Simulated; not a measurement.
{"formula": "Bi2TeS2", "space_group": "R3m", "property": "spin–orbit splittings at the band edges", "method": {"name": "r²SCAN with spin–orbit coupling", "program": "dft", "known_error": "In our tests on 11 semiconductors with no atom heavier than tellurium, r²SCAN's split-off energies were typically 5% under the measured ones (in Carrier and Wei, arXiv:cond-mat/0403409), while its gaps are usually too narrow, and its spin splittings have had only one test against measurement (Sakano et al., arXiv:1205.3005)."}, "notes": ["The bands, and so the gap, were made self-consistent with spin–orbit coupling, with no atom moved.", "Coordinates of k are in the reciprocal axes of the conventional cell.", "The remaining notes are on the crystal's structure and ground state.", "The ground state's two gaps alone don't show whether spin–orbit coupling has inverted the bands.", "Without spin–orbit coupling, the gap in r²SCAN+rVV10 of a compound of Pb, Bi or Po can be far wider than the real one, as it is in PbTe and Bi₂Te₃.", "With spin–orbit coupling a gap in r²SCAN+rVV10 is usually too narrow, unless the bands are inverted, so it needn't be nearer the real one than the gap without."], "caution": "Some of these results are doubtful; see the notes after them.", "values": {"r²SCAN_gap_without_the_coupling_eV": 0.96, "r²SCAN_gap_with_the_coupling_eV": 0.21, "valence_top_at": "near k = (0.02, 0.01, 0)", "conduction_bottom_at": "near k = (0.02, 0.01, 0)", "valence_spin_splitting_meV": 93, "valence_spin_splitting_coefficient_α_eV_Å": 1.6, "conduction_spin_splitting_meV": 220, "conduction_spin_splitting_coefficient_α_eV_Å": 3.3}, "structure": {"cell": {"a": 4.135, "c": 29.172}, "sites": [["Bi", "3a", 0, 0, 0], ["Bi", "3a", 0, 0, 0.2097], ["Te", "3a", 0, 0, 0.3957], ["S", "3a", 0, 0, 0.6035], ["S", "3a", 0, 0, 0.829]], "relaxed_in": "r²SCAN+rVV10", "starting_structure": "a calculated one, made by putting other elements into a structure from the Materials Project or the Crystallography Open Database and relaxing it with the learned potential PET-OMat"}, "ground_state": {"method": "r²SCAN+rVV10", "program": "dft", "energy_above_hull_meV_per_atom": 21, "magnetic_order": "none"}, "notes_on_the_results": {"notes": ["In so narrow a gap the coupling may have inverted the bands, which this calculation doesn't check.", "Without the coupling, the conduction edge at Γ has three levels within 928 meV. With it, the second pair of levels there lies 1.21 eV higher than the first, and the third 1.60 eV higher. The closest fit to one threefold level has a split-off energy of 1.11 eV. That doesn't count as a value, since levels so far apart may be unrelated, and fit by chance.", "Without the coupling, the valence edge isn't a threefold level that lies clear of the other bands, so it gets no split-off energy.", "Spins at the valence edge: the band's two branches lie 93 meV apart. The edge lies 0.042 Å⁻¹ from Γ, where time reversal makes them meet, and 46 meV higher than the band there. Near Γ they part by 2αk, with a linear coefficient α of 1.55 eV Å across [0 0 1] and next to nothing along it. The spins circle round the point at right angles to k, in Rashba's pattern. Their component along any one axis makes up at most 50% of their squared length, with each direction of k weighted by its splitting squared. By the same measure, Rashba's pattern makes up 100%.", "Spins at the conduction edge: the band's two branches lie 220 meV apart. The edge lies 0.038 Å⁻¹ from Γ, where time reversal makes them meet, and 69 meV lower than the band there. Near Γ they part by 2αk, with a linear coefficient α of 3.27 eV Å across [0 0 1] and next to nothing along it. The spins circle round the point at right angles to k, in Rashba's pattern. Their component along any one axis makes up at most 50% of their squared length, with each direction of k weighted by its splitting squared. By the same measure, Rashba's pattern makes up 100%."]}, "run_times": {"this_property": ["r²SCAN single point, 2 runs (5 atoms): 3 s (100 k-points) and 5 s (338 k-points) on 4 vCPUs (AMD EPYC).", "r²SCAN single point with band energies, 2 runs (5 atoms, 200 k-points): 4 s (bands at 7 k-points) and 10 s (bands at 104 k-points) on 4 vCPUs (AMD EPYC).", "r²SCAN+SOC single point with band energies (5 atoms, 121 k-points, with a search for the band edges over many further k-points): 73 s on 16 vCPUs (Intel Xeon).", "Together these used 21 vCPU-minutes."]}}